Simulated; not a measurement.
{"material": "amorphous SiO₂/largely crystalline HfO₂ with an oxide layer of Li, at 3.6×10¹⁴ cations/cm²", "family": "thinner and thicker dipole layers between amorphous silica and largely crystalline hafnia", "design": {"dopant": "Li", "codopant": null, "share": 50, "cations": 4}, "added_cations_1e14_per_cm2": {"Li": 3.63}, "method": "Learned potentials made this structure. NEP89 quenched the two films, and PET-MAD relaxed them, and then, with every mass set to 25 u, melted the middle of the stack at 5000 K, held it at 3200 K for 4.5 ps, cooled it to 1400 K in 9 ps and then to 100 K, and relaxed it. r²SCAN at 500 eV (PAW, Γ point, dipole correction) then relaxed it for up to 12 steps, towards 0.12 eV/Å. Atoms tagged 0 stayed where the potentials put them, and those tagged 2 moved as one body. The undoped stacks' and crystalline oxides' values were calculated beforehand in the DFT code, with the same PAW files. A threshold shift is the vacuum step of a blank, which is the same stack with a layer of HfO₂, less this stack's. The blank's layer has as many cations as this one. What HSE06 adds to the blank is taken from a blank with eight. No cell was tested for whether bonds still join the silica to the hafnia.", "check_against_measurements": "At this dose the method failed its check. With La, Al and Y, mean shifts from the blank were 0.165 V off, where predicting no shift gives 0.166, though the three came out in the measured order. From the stack with no layer, which wasn't the check's zero, they were 0.05 V off. The measured values were interpolated or scaled from other doses, and the other elements and quantities are unchecked at this one. No measured shift was compared for Li.", "limits": "There is no silicon channel, gate metal or fixed charge, and the layer was put at the interface by hand. The potentials have no explicit long-range electrostatics. PET-MAD's energies favour large dipoles more than r²SCAN's do, so it probably exaggerates differences between layers. The slab's free faces can set its gap. The melt's height is fixed by an assumed volume for each oxide, which the added thickness mostly repeats.", "note": "This is one small glass. Its step scatters from glass to glass by 0.6 to 1.2 V, depending on the layer, so only the mean of many is a prediction. A state's shares are as the DFT code divides it among the atoms, and another division would give other shares.", "zero_of_the_shifts": "The blank only adds HfO₂ to HfO₂, which should shift nothing, yet its vacuum step lies 0.21 ± 0.05 V from that of the stack with no layer, for an unknown cause. So the zero of these shifts is unsure by about that much, and those from the blank were mostly more negative than the measured ones.", "threshold_shift_of_all_cells_V": {"mean": -0.721, "standard_error": 0.085, "cells": 127, "mean_from_the_stack_with_no_layer": -0.509}, "r2SCAN": {"vacuum_step_hafnia_less_silica_eV": 0.005, "slab_gap_eV": 4.293, "highest_filled_state_shares": {"O": 0.95, "Si": 0.0, "Hf": 0.05, "Li": 0.0}, "lowest_empty_state_shares": {"O": 0.63, "Si": 0.31, "Hf": 0.04, "Li": 0.01}, "threshold_shift_V": -1.177, "largest_force_left_eV_per_angstrom": 0.118, "dopants": {"Li": {"effective_coordination_number": 4.04, "oxygen_bond_angstrom": 2.016, "share_of_its_oxygens_on_Si": 0.53, "share_of_its_oxygens_on_Hf": 0.47}}, "Si_O_Si_bridges": 44, "oxygens_on_one_Si": 8, "O_O_bonds": 0}, "structure_from_the_learned_potentials": {"cell_angstrom": [10.5, 10.5, 27.0], "elements": "O Si O Si O O O Si O O Si Si O O Si Si O Si O Si O O O O O O Si O O Si Si O Si O O O O O O O O O Si O Si Si Si Si O O O O O O O O Si Si O O O O Si Si O O Si O O O O Si O O Hf O Hf O O O O O O O Hf Hf O Hf O O O O O O O O O O O Hf O Hf O O O Hf Hf O Hf O Hf O O O O Hf O O O O O Hf Hf Hf O Hf O Hf O O O O O Hf Hf O Hf Hf Hf O Hf O Hf O Li Li O Li Li O", "tags": "100110101110011100010110001110011100100000011001011110001000101100111110121121111111111222122111222222212111222122212121222111112221211222211122111111", "positions_angstrom": [[6.251, 1.793, 12.352], [8.084, 5.656, 6.917], [2.458, 1.23, 8.113], [1.886, 2.099, 11.323], [4.204, 5.977, 10.161], [4.621, 7.228, 5.822], [2.618, 2.994, 10.135], [8.967, 0.831, 7.501], [3.848, 7.444, 12.247], [5.818, 8.438, 10.977], [4.444, 5.613, 11.753], [7.81, 8.662, 7.118], [7.625, 8.585, 8.751], [8.271, 6.412, 11.069], [2.309, 6.889, 12.559], [6.681, 9.29, 9.914], [8.011, 5.58, 8.545], [2.859, 3.557, 6.084], [8.404, 7.239, 6.59], [7.439, 5.647, 12.283], [5.014, 1.647, 7.56], [8.105, 5.866, 13.728], [4.427, 0.07, 17.122], [6.356, 9.006, 6.486], [0.539, 3.223, 8.281], [4.599, 8.04, 8.285], [6.096, 3.04, 11.375], [9.569, 4.272, 10.511], [5.871, 6.084, 12.361], [5.016, 5.669, 6.236], [3.93, 6.607, 8.712], [7.512, 10.32, 10.822], [1.22, 7.383, 9.576], [2.994, 5.344, 12.567], [9.648, 1.973, 6.552], [4.716, 5.544, 7.814], [1.361, 0.828, 10.511], [10.43, 6.488, 9.269], [6.643, 5.344, 6.152], [5.637, 10.237, 9.075], [2.336, 6.854, 8.469], [2.965, 3.714, 7.695], [6.07, 1.26, 8.707], [7.284, 4.097, 11.667], [4.899, 8.718, 12.311], [10.417, 3.417, 6.763], [4.815, 8.59, 6.756], [8.703, 0.22, 11.844], [9.85, 0.458, 8.796], [9.942, 9.833, 11.266], [4.368, 0.61, 14.454], [0.772, 3.025, 11.941], [1.585, 7.087, 11.117], [3.967, 4.629, 5.489], [7.546, 1.38, 8.059], [0.984, 8.976, 9.361], [3.242, 0.354, 13.312], [3.644, 0.997, 6.971], [3.87, 9.921, 6.541], [9.304, 4.615, 6.532], [4.742, 3.954, 11.489], [1.226, 3.705, 5.78], [9.086, 5.684, 9.833], [9.658, 3.248, 11.818], [8.76, 9.914, 6.713], [3.258, 1.998, 5.724], [0.26, 10.278, 9.95], [1.469, 7.399, 13.771], [5.94, 2.46, 9.83], [9.285, 3.661, 13.306], [2.91, 1.783, 12.531], [2.073, 2.758, 8.648], [7.114, 3.165, 15.437], [3.16, 9.315, 19.689], [8.737, 4.34, 15.121], [1.943, 10.216, 13.99], [1.408, 8.201, 19.975], [4.891, 3.355, 14.272], [1.306, 5.534, 17.779], [5.254, 5.602, 17.07], [8.466, 10.344, 13.395], [8.445, 2.611, 17.926], [6.679, 0.266, 15.56], [0.009, 5.531, 15.535], [4.622, 3.968, 16.131], [3.199, 6.822, 17.308], [8.296, 5.632, 16.771], [10.159, 0.288, 21.078], [8.407, 4.385, 21.504], [4.906, 4.385, 21.511], [3.282, 8.251, 15.763], [8.41, 1.58, 21.453], [1.41, 9.639, 21.501], [4.92, 7.992, 17.789], [5.577, 8.817, 13.733], [10.2, 3.013, 15.859], [10.158, 9.315, 19.688], [8.407, 9.637, 21.503], [4.908, 6.828, 21.454], [3.16, 5.535, 21.08], [10.155, 1.538, 19.493], [3.16, 0.284, 21.08], [1.405, 6.829, 21.446], [1.402, 8.008, 17.546], [1.404, 1.581, 21.45], [1.432, 9.107, 15.6], [10.032, 1.654, 17.366], [4.8, 2.761, 17.73], [6.658, 0.286, 21.08], [3.161, 4.065, 19.689], [8.407, 2.95, 19.978], [8.53, 7.929, 17.926], [6.654, 4.066, 19.69], [3.16, 1.538, 19.498], [4.909, 9.636, 21.507], [8.304, 9.509, 15.243], [6.653, 6.789, 19.498], [9.012, 1.783, 11.495], [6.656, 9.317, 19.688], [1.331, 2.726, 17.905], [10.158, 6.788, 19.493], [8.407, 8.201, 19.977], [6.657, 5.534, 21.082], [6.131, 1.792, 14.32], [3.056, 5.322, 15.905], [5.098, 9.327, 15.765], [2.882, 2.803, 15.907], [1.36, 4.171, 16.362], [1.411, 4.387, 21.503], [3.16, 6.788, 19.496], [4.912, 1.579, 21.456], [6.84, 8.209, 15.912], [8.41, 6.826, 21.447], [3.071, 1.4, 17.387], [6.797, 6.858, 17.412], [10.159, 4.063, 19.688], [4.908, 8.198, 19.979], [1.41, 2.95, 19.976], [10.159, 5.535, 21.077], [3.889, 9.982, 12.093], [10.127, 6.769, 17.254], [1.477, 0.252, 16.776], [4.907, 2.948, 19.98], [6.657, 1.54, 19.496], [4.46, 3.926, 9.38], [3.418, 3.537, 13.221], [10.023, 8.226, 15.54], [10.235, 6.82, 14.161], [6.722, 1.808, 17.621], [9.23, 0.132, 16.453]]}, "structure_after_r2SCAN": {"cell_angstrom": [10.5, 10.5, 27.0], "elements": "O Si O Si O O O Si O O Si Si O O Si Si O Si O Si O O O O O O Si O O Si Si O Si O O O O O O O O O Si O Si Si Si Si O O O O O O O O Si Si O O O O Si Si O O Si O O O O Si O O Hf O Hf O O O O O O O Hf Hf O Hf O O O O O O O O O O O Hf O Hf O O O Hf Hf O Hf O Hf O O O O Hf O O O O O Hf Hf Hf O Hf O Hf O O O O O Hf Hf O Hf Hf Hf O Hf O Hf O Li Li O Li Li O", "tags": "100110101110011100010110001110011100100000011001011110001000101100111110121121111111111222122111222222212111222122212121222111112221211222211122111111", "positions_angstrom": [[6.351, 1.829, 12.182], [8.084, 5.656, 6.917], [2.458, 1.23, 8.113], [1.83, 2.206, 11.323], [4.213, 6.045, 10.167], [4.621, 7.228, 5.822], [2.518, 3.116, 10.132], [8.967, 0.831, 7.501], [3.858, 7.564, 12.205], [5.843, 8.39, 10.908], [4.472, 5.589, 11.728], [7.81, 8.662, 7.118], [7.625, 8.585, 8.751], [8.253, 6.492, 11.034], [2.372, 6.962, 12.525], [6.691, 9.288, 9.894], [8.011, 5.58, 8.545], [2.859, 3.557, 6.084], [8.404, 7.239, 6.59], [7.439, 5.687, 12.24], [5.014, 1.647, 7.56], [8.199, 5.841, 13.645], [4.553, 0.404, 16.856], [6.356, 9.006, 6.486], [0.539, 3.223, 8.281], [4.599, 8.04, 8.285], [6.109, 3.102, 11.264], [9.604, 4.346, 10.585], [5.865, 6.098, 12.386], [5.016, 5.669, 6.236], [3.93, 6.607, 8.712], [7.52, 10.311, 10.796], [1.222, 7.382, 9.572], [3.04, 5.403, 12.559], [9.648, 1.973, 6.552], [4.716, 5.544, 7.814], [1.344, 0.912, 10.496], [10.43, 6.488, 9.269], [6.643, 5.344, 6.152], [5.637, 10.237, 9.075], [2.336, 6.854, 8.469], [2.965, 3.714, 7.695], [6.07, 1.26, 8.707], [7.279, 4.187, 11.518], [4.918, 8.808, 12.193], [10.417, 3.417, 6.763], [4.815, 8.59, 6.756], [8.721, 0.292, 11.755], [9.85, 0.458, 8.796], [9.962, 9.859, 11.254], [4.558, 0.846, 14.218], [0.699, 3.034, 12.064], [1.595, 7.077, 11.1], [3.967, 4.629, 5.489], [7.546, 1.38, 8.059], [0.984, 8.976, 9.361], [3.423, 0.524, 13.102], [3.644, 0.997, 6.971], [3.87, 9.921, 6.541], [9.304, 4.615, 6.532], [4.754, 3.992, 11.322], [1.226, 3.705, 5.78], [9.08, 5.715, 9.844], [9.577, 3.239, 11.836], [8.76, 9.914, 6.713], [3.258, 1.998, 5.724], [0.286, 10.301, 9.943], [1.541, 7.528, 13.715], [5.94, 2.516, 9.735], [8.984, 3.425, 13.313], [2.999, 1.947, 12.396], [2.073, 2.758, 8.648], [7.029, 3.458, 15.46], [3.393, 9.751, 19.334], [8.859, 4.401, 15.164], [2.116, 10.396, 13.766], [1.641, 8.637, 19.62], [5.121, 3.576, 13.91], [1.588, 5.929, 17.402], [5.395, 5.959, 16.804], [8.527, 10.565, 13.33], [8.796, 3.152, 17.455], [6.844, 0.525, 15.446], [0.069, 5.742, 15.312], [4.928, 4.297, 15.781], [3.422, 7.105, 16.978], [8.481, 5.898, 16.635], [10.392, 0.724, 20.723], [8.64, 4.821, 21.149], [5.139, 4.821, 21.156], [3.426, 8.557, 15.521], [8.643, 2.015, 21.098], [1.643, 10.075, 21.146], [5.159, 8.373, 17.437], [5.611, 8.99, 13.589], [10.55, 3.217, 15.452], [10.39, 9.751, 19.333], [8.64, 10.073, 21.148], [5.14, 7.264, 21.099], [3.392, 5.971, 20.725], [10.388, 1.974, 19.138], [3.393, 0.72, 20.725], [1.638, 7.265, 21.092], [1.567, 8.389, 17.3], [1.637, 2.017, 21.095], [1.58, 9.41, 15.426], [10.355, 1.98, 17.042], [4.954, 3.153, 17.403], [6.891, 0.722, 20.725], [3.394, 4.501, 19.334], [8.639, 3.386, 19.623], [8.717, 8.329, 17.552], [6.887, 4.502, 19.335], [3.393, 1.974, 19.143], [5.142, 10.072, 21.152], [8.478, 9.771, 15.191], [6.886, 7.225, 19.143], [9.029, 1.814, 11.27], [6.888, 9.753, 19.333], [1.604, 3.162, 17.552], [10.391, 7.223, 19.138], [8.64, 8.636, 19.622], [6.89, 5.97, 20.727], [6.311, 1.999, 14.137], [3.303, 5.646, 15.531], [5.27, 9.576, 15.593], [3.124, 3.139, 15.472], [1.61, 4.535, 15.993], [1.644, 4.823, 21.148], [3.392, 7.224, 19.141], [5.144, 2.015, 21.101], [7.021, 8.42, 15.579], [8.642, 7.262, 21.092], [3.289, 1.797, 17.048], [6.994, 7.149, 17.11], [10.392, 4.499, 19.333], [5.141, 8.634, 19.624], [1.643, 3.385, 19.621], [10.392, 5.971, 20.722], [4.016, 10.134, 11.869], [10.306, 7.089, 16.972], [1.648, 0.65, 16.492], [5.14, 3.384, 19.625], [6.89, 1.976, 19.141], [4.451, 3.97, 9.339], [3.326, 3.537, 13.481], [10.191, 8.502, 15.309], [10.253, 7.041, 13.966], [7.034, 2.313, 17.227], [9.411, 0.437, 16.358]]}, "run_times": ["melt and quench of 2 cells with the learned potential PET-MAD, 64 runs (150 atoms): 2,123 to 4,184 s each on 4 vCPUs (AMD EPYC, Intel Xeon).", "r²SCAN relaxation, 127 runs (150 atoms): 63 to 584 s each on 16 vCPUs (AMD EPYC, Intel Xeon).", "HSE06 single point, 4 runs (150 atoms): 293 to 664 s each on 16 vCPUs (AMD EPYC)."]}